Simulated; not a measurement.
{"formula": "C11H18O3", "space_group": "P2_1", "property": "electric field gradients and quadrupole couplings", "method": {"name": "r²SCAN+rVV10", "program": "dft", "known_error": "In our tests on 74 crystals, 83 quadrupole couplings of various elements lay typically 10% from the measured ones, and within 25% four times in five, though small ones can be far off."}, "notes": ["The gradients are for atoms at rest. Vzz is the tensor's principal value of largest size. A coupling is the size of eQVzz/h, for the isotope's tabulated quadrupole moment Q (Stone, IAEA, INDC(NDS)-0833, 2021). A site's number counts its element's sites in the structure's order.", "Our tests had no ²H. Where water or a CH₃, NH₃ or NH₄ group turns, a measured coupling is an average, and can be far smaller.", "The remaining notes are on the crystal's structure and ground state.", "In a crystal of molecules, the gap in r²SCAN+rVV10 was typically 35 to 45% narrower than by G₀W₀ in our tests."], "caution": "Some of these results are doubtful; see the notes after them.", "structure": {"cell": {"a": 7.527, "b": 6.415, "c": 10.759, "beta": 93.26}, "sites": [["C", "2a", 0.0131, 0.0153, 0.367], ["C", "2a", 0.1837, 0.1998, 0.13], ["C", "2a", 0.2065, 1, 0.3332], ["C", "2a", 0.2342, 0.2484, 0.9137], ["C", "2a", 0.2385, 0.3983, 0.3278], ["C", "2a", 0.2401, 0.0222, 0.9499], ["C", "2a", 0.2588, 0.3578, 0.0404], ["C", "2a", 0.2698, 0.1928, 0.2609], ["C", "2a", 0.2938, 0.9327, 0.5603], ["C", "2a", 0.334, 0.9562, 0.4424], ["C", "2a", 0.3656, 0.3087, 0.8181], ["H", "2a", -0.0043, 0.1282, 0.4411], ["H", "2a", 0.035, 0.3649, 0.6012], ["H", "2a", 0.0734, 0.5635, 0.7127], ["H", "2a", 0.0396, 0.2221, 0.1311], ["H", "2a", 0.0976, 0.4406, 0.3217], ["H", "2a", 0.0963, 0.2765, 0.8782], ["H", "2a", 0.1588, 0.9461, 0.5892], ["H", "2a", 0.2187, 0.65, -0.0059], ["H", "2a", 0.2179, 0.8674, 0.2697], ["H", "2a", 0.2823, 0.3867, 0.426], ["H", "2a", 0.311, 0.5257, 0.2866], ["H", "2a", 0.3383, 0.2261, 0.7306], ["H", "2a", 0.3564, 0.4758, 0.7996], ["H", "2a", 0.4021, 0.3782, 0.0642], ["H", "2a", 0.3948, 0.8971, 0.6328], ["H", "2a", 0.4133, 0.1741, 0.2512], ["H", "2a", 0.4726, 0.9403, 0.4195], ["H", "2a", 0.502, 0.274, 0.8522], ["O", "2a", 0.1674, 0.5478, 0.049], ["O", "2a", 0.2131, 0.9994, 0.0706], ["O", "2a", 0.2672, 0.8704, 0.8858]], "relaxed_in": "r²SCAN+rVV10", "starting_structure": "a measured one from the Crystallography Open Database"}, "values": {"sites": {"C1": {"Vzz_1e21_V_per_m2": 0.43, "asymmetry": 0.27}, "C2": {"Vzz_1e21_V_per_m2": 4.92, "asymmetry": 0.12}, "C3": {"Vzz_1e21_V_per_m2": -0.68, "asymmetry": 0.35}, "C4": {"Vzz_1e21_V_per_m2": 0.77, "asymmetry": 0.35}, "C5": {"Vzz_1e21_V_per_m2": 0.69, "asymmetry": 0.32}, "C6": {"Vzz_1e21_V_per_m2": 3.89, "asymmetry": 0.98}, "C7": {"Vzz_1e21_V_per_m2": 2.84, "asymmetry": 0.31}, "C8": {"Vzz_1e21_V_per_m2": -0.51, "asymmetry": 0.82}, "C9": {"Vzz_1e21_V_per_m2": 2.58, "asymmetry": 0.47}, "C10": {"Vzz_1e21_V_per_m2": 3.12, "asymmetry": 0.55}, "C11": {"Vzz_1e21_V_per_m2": 0.99, "asymmetry": 0.28}, "H1": {"Vzz_1e21_V_per_m2": 2.82, "asymmetry": 0.01, "isotope": "2H", "quadrupole_coupling_size_MHz": 0.195, "highest_NQR_line_MHz": 0.147}, "H2": {"Vzz_1e21_V_per_m2": 2.82, "asymmetry": 0.02, "isotope": "2H", "quadrupole_coupling_size_MHz": 0.195, "highest_NQR_line_MHz": 0.147}, "H3": {"Vzz_1e21_V_per_m2": 2.82, "asymmetry": 0.03, "isotope": "2H", "quadrupole_coupling_size_MHz": 0.195, "highest_NQR_line_MHz": 0.147}, "H4": {"Vzz_1e21_V_per_m2": 2.59, "asymmetry": 0.05, "isotope": "2H", "quadrupole_coupling_size_MHz": 0.179, "highest_NQR_line_MHz": 0.136}, "H5": {"Vzz_1e21_V_per_m2": 2.81, "asymmetry": 0.03, "isotope": "2H", "quadrupole_coupling_size_MHz": 0.194, "highest_NQR_line_MHz": 0.147}, "H6": {"Vzz_1e21_V_per_m2": 2.59, "asymmetry": 0.01, "isotope": "2H", "quadrupole_coupling_size_MHz": 0.179, "highest_NQR_line_MHz": 0.135}, "H7": {"Vzz_1e21_V_per_m2": 2.96, "asymmetry": 0.04, "isotope": "2H", "quadrupole_coupling_size_MHz": 0.204, "highest_NQR_line_MHz": 0.156}, "H8": {"Vzz_1e21_V_per_m2": 3.59, "asymmetry": 0.16, "isotope": "2H", "quadrupole_coupling_size_MHz": 0.248, "highest_NQR_line_MHz": 0.196}, "H9": {"Vzz_1e21_V_per_m2": 2.62, "asymmetry": 0.01, "isotope": "2H", "quadrupole_coupling_size_MHz": 0.181, "highest_NQR_line_MHz": 0.136}, "H10": {"Vzz_1e21_V_per_m2": 2.8, "asymmetry": 0.02, "isotope": "2H", "quadrupole_coupling_size_MHz": 0.194, "highest_NQR_line_MHz": 0.146}, "H11": {"Vzz_1e21_V_per_m2": 2.83, "asymmetry": 0.03, "isotope": "2H", "quadrupole_coupling_size_MHz": 0.196, "highest_NQR_line_MHz": 0.148}, "H12": {"Vzz_1e21_V_per_m2": 2.78, "asymmetry": 0.03, "isotope": "2H", "quadrupole_coupling_size_MHz": 0.192, "highest_NQR_line_MHz": 0.146}, "H13": {"Vzz_1e21_V_per_m2": 2.78, "asymmetry": 0.03, "isotope": "2H", "quadrupole_coupling_size_MHz": 0.192, "highest_NQR_line_MHz": 0.145}, "H14": {"Vzz_1e21_V_per_m2": 2.5, "asymmetry": 0.05, "isotope": "2H", "quadrupole_coupling_size_MHz": 0.173, "highest_NQR_line_MHz": 0.132}, "H15": {"Vzz_1e21_V_per_m2": 2.97, "asymmetry": 0.04, "isotope": "2H", "quadrupole_coupling_size_MHz": 0.205, "highest_NQR_line_MHz": 0.156}, "H16": {"Vzz_1e21_V_per_m2": 2.65, "asymmetry": 0.02, "isotope": "2H", "quadrupole_coupling_size_MHz": 0.183, "highest_NQR_line_MHz": 0.138}, "H17": {"Vzz_1e21_V_per_m2": 2.81, "asymmetry": 0.06, "isotope": "2H", "quadrupole_coupling_size_MHz": 0.195, "highest_NQR_line_MHz": 0.149}, "H18": {"Vzz_1e21_V_per_m2": 2.74, "asymmetry": 0.04, "isotope": "2H", "quadrupole_coupling_size_MHz": 0.19, "highest_NQR_line_MHz": 0.144}, "O1": {"Vzz_1e21_V_per_m2": -17.1, "asymmetry": 0.91, "Vzz_axis": "at 90° to the line to its nearest atom, an H", "isotope": "17O", "quadrupole_coupling_size_MHz": 10.6, "highest_NQR_line_MHz": 2.85}, "O2": {"Vzz_1e21_V_per_m2": 14.3, "asymmetry": 0.38, "Vzz_axis": "at 35° to its shortest bond (to C)", "isotope": "17O", "quadrupole_coupling_size_MHz": 8.84, "highest_NQR_line_MHz": 2.58}, "O3": {"Vzz_1e21_V_per_m2": -13.3, "asymmetry": 0.17, "Vzz_axis": "at 89° to its shortest bond (to C)", "isotope": "17O", "quadrupole_coupling_size_MHz": 8.24, "highest_NQR_line_MHz": 2.46}}}, "ground_state": {"method": "r²SCAN+rVV10", "program": "dft", "energy_above_hull_meV_per_atom": 136, "magnetic_order": "none"}, "notes_on_the_results": {"notes": ["By Löwdin's projections, O1's p orbital along the axis of Vzz holds 1.92 electrons, and the two across it 1.50 each on average; O2's p orbital along the axis of Vzz holds 1.29 electrons, and the two across it 1.69 each on average; O3's p orbital along the axis of Vzz holds 1.80 electrons, and the two across it 1.49 each on average. These counts move charge from anions to cations, so they compare only between sites with like neighbours, and to about 0.03 electron. In our tests such counts followed large changes of a gradient, but not always those of about 10%.", "Where the asymmetry is near 1, Vzz's sign and axis say little.", "The remaining notes are on the crystal's structure and ground state.", "Its volume ends 6% smaller than in the measured structure from which it began. The calculation leaves out thermal and zero-point expansion."]}, "run_times": {"this_property": ["r²SCAN+rVV10 single point with electric field gradients (64 atoms, 80 k-points): 28 s on 16 vCPUs (Intel Xeon).", "r²SCAN+rVV10 single point (64 atoms, 80 k-points): 74 s on 16 vCPUs (Intel Xeon).", "Together these used 27 vCPU-minutes."]}}